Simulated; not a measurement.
{"formula": "LiBr", "space_group": "Fm-3m", "property": "the optical frequencies, with the atoms that move in each", "method": {"name": "lattice dynamics at Γ, starting from the crystal as relaxed in BLYP", "program": "our DFT code", "run_in": "BLYP", "as_run": ["Our DFT code calculated the vibrations at Γ by perturbation theory in BLYP, for the relaxed crystal."], "in_general": "The harmonic frequencies at the zone centre of the primitive cell are calculated in the ground state's own method and magnetic order, for a metal or an insulator. They leave out the longitudinal shift, anharmonicity and the rest of the zone, so they can't show that a crystal is stable. Against 15 or more crystals' measurements, r²SCAN's and HSE06's highest frequency was typically 2 or 3% off, more if soft. Our DFT code gives the force constants, or VASP the forces on displaced atoms, from which our own scripts take them. The scripts impose the crystal's symmetry and the acoustic sum rule, and find the modes."}, "notes": ["Our DFT code calculated the vibrations at Γ by perturbation theory in BLYP, for the relaxed crystal."], "structure": {"cell": {"a": 5.62}, "sites": [["Li", "4a", 0, 0, 0], ["Br", "4b", 0.5, 0.5, 0.5]], "relaxed_in": "BLYP", "starting_structure": "a measured one from the Crystallography Open Database"}, "values": {"lowest_optical_vibration_at_Γ_in_cm⁻¹": 78, "highest_vibration_at_Γ_without_the_longitudinal_shift_in_cm⁻¹": 78}, "notes_on_the_results": {"notes": ["Optical vibrations at Γ in cm⁻¹: 78 (×3). Its kinetic energy is 92% Li. In a polar crystal these are the transverse frequencies.", "Each element's frequency in cm⁻¹, if one of its atoms moved in every primitive cell, all in step, with the other atoms held, as a root mean square over sites and directions: Li 75 and Br 22. That leaves out the forces between an atom and its own copies, the nearest 4.0 Å away, so an atom that moved alone could be far faster. The root mean square of all the frequencies at Γ, with the three acoustic ones as zero, is 55 cm⁻¹."]}, "run_times": {"this_calculation": ["Our DFT code, BLYP DFPT Γ-point phonons with their ground state (2 atoms, 6×6×6 k-mesh): 1 s on 4 vCPUs (Intel Xeon)."]}}